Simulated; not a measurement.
{"formula": "BaAuSn4", "space_group": "Cmcm", "property": "electric field gradients and quadrupole couplings", "method": {"name": "r²SCAN", "program": "dft", "known_error": "These runs use's own PAW data, which differ from the ground state's."}, "notes": ["The gradients are for atoms at rest. Vzz is the tensor's principal value of largest size. A coupling is the size of eQVzz/h, for the isotope's tabulated quadrupole moment Q (Stone, IAEA, INDC(NDS)-0833, 2021). A site's number counts its element's sites in the structure's order.", "Spin–orbit coupling is left out, which can move the gradients at and beside Au and Sn. In our tests it moved some heavy elements' by next to nothing, and Bi's in Bi₂Se₃ by over half.", "The remaining notes are on the crystal's structure and ground state.", "r²SCAN puts grey tin, the reference for Sn, about 0.1 eV per atom too far below white tin, the metal (against the real difference in Mehl et al., arXiv:2010.07168). So a metal's formation energy can be about 0.1 eV too high for each Sn atom, as our fit to measured intermetallics also finds, with a wide scatter. That changes its energy above the hull only where elemental Sn is a competing phase."], "caution": "Some of these results are doubtful; see the notes after them.", "values": {"sites": {"Ba": {"Vzz_1e21_V_per_m2": 4.47, "asymmetry": 0.34, "isotope": "137Ba", "quadrupole_coupling_size_MHz": 25.5, "highest_NQR_line_MHz": 13.0}, "Au": {"Vzz_1e21_V_per_m2": -5.81, "asymmetry": 0.33, "Vzz_axis": "along a", "isotope": "197Au", "quadrupole_coupling_size_MHz": 76.9, "highest_NQR_line_MHz": 39.1}, "Sn1": {"Vzz_1e21_V_per_m2": -16.3, "asymmetry": 0.75}, "Sn2": {"Vzz_1e21_V_per_m2": 12.7, "asymmetry": 0.07}, "Sn3": {"Vzz_1e21_V_per_m2": 12.2, "asymmetry": 0.0}}}, "structure": {"cell": {"a": 4.569, "b": 21.995, "c": 6.904}, "sites": [["Ba", "4c", 0, 0.392, 0.25], ["Au", "4c", 0, 0.6918, 0.25], ["Sn", "4a", 0, 0, 0], ["Sn", "4c", 0, 0.564, 0.25], ["Sn", "8f", 0, 0.1983, 0.0123]], "relaxed_in": "r²SCAN", "starting_structure": "a calculated one from the Alexandria database"}, "ground_state": {"method": "r²SCAN", "program": "dft", "energy_above_hull_meV_per_atom": 128, "magnetic_order": "none"}, "notes_on_the_results": {"notes": ["By Löwdin's projections in the DFT code, Au's d orbitals hold 9.59 electrons, and dxy + dx²−y² − (dxz + dyz)/2 − dz² is +0.04, with z along the axis of Vzz. These counts move charge from anions to cations, so they compare only between sites with like neighbours, and to about 0.03 electron. A positive imbalance makes Vzz more positive, but uneven p orbitals, which aren't counted, often outweigh it.", "The gradient at Au is less sure than the known error says. Those of linear gold(I) were 11 to 38% too small, and those of square-planar gold(III) up to 1.9 mm/s off, most of all where the measured one is near zero.", "At Ba, Sn1, Sn2 and Sn3, a coarser mesh of k-points may change the gradient by up to a quarter, or by 0.04 × 10²¹ V/m² where it is small.", "The remaining notes are on the crystal's structure and ground state.", "The crystal's relaxation moved far from the starting structure."]}, "run_times": {"this_property": ["r²SCAN single point with electric field gradients (12 atoms, 560 k-points): 2.8 min on 4 vCPUs (Intel Xeon).", "r²SCAN single point with electric field gradients on a coarser k-mesh as a check (12 atoms, 288 k-points): 83 s on 4 vCPUs (Intel Xeon).", "r²SCAN single point (12 atoms, 288 k-points): 37 s on 16 vCPUs (Intel Xeon).", "Together these used 27 vCPU-minutes."]}}